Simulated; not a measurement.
{"material": "ScGe on AlN(10-10)", "family": "contacts to nitride semiconductors", "design": {"semiconductor": "AlN", "face": "(10-10)", "contact": "ScGe"}, "name": "ScGe on AlN(10-10)", "semiconductor": "AlN", "semiconductor_face": "(10-10)", "contact": "ScGe", "contact_structure": "CrB type", "contact_space_group": "Cmcm", "spin": "none, so any magnetic order is left out", "terminating_element": null, "segregated_element": null, "method": "Periodic cells of alternating semiconductor and contact, each with two interfaces and its own orientation of the contact, which takes the strain. The learned potential PET-MAD chose each cell's endings and arrangement. Our DFT code then relaxed all but the semiconductor's middle in r²SCAN (PAW, 480 eV). A barrier joins r²SCAN's Fermi level to the bulk's HSE06 band edges through the electrostatic potential in that middle, with spin–orbit coupling in the valence edge. It and the interface energy are means of the cell's two interfaces. The interface energy is against the bulk semiconductor and the strained contact, whose strain energy is the learned potential's, at the chemical potentials given, which are in the middle of any range that is left free, and against the pure element for any added atoms. That with no reservoir has each cell at the potentials that favour it least, of those that the two crystals allow. A relaxation has settled once its forces are under 0.12 eV/Å and the next step promises under 0.03 eV, or once they are under 0.35 eV/Å and two steps have gained under 0.03 eV.", "check_against_measurements": {"summary": "This method failed its comparison with measurements on such contacts. Against published electron barriers of 13 contacts on GaN and AlN, it was 1.16 eV off (root mean square), though studies of n-type and p-type layers differ by more than that among themselves. Within one study, the difference between two contacts was 1.00 eV off, which is worse than the 0.42 eV of predicting none. AlGaN₂, BN, most compounds and interface energies are unchecked. That comparison came before the search was made to favour stoichiometric faces, and a rerun of most of its cases was still worse than predicting none. The calculated gaps of GaN and AlN are 3.15 and 5.61 eV, against a measured 3.43 (Liu et al., MRS Proceedings) and 6.02 (Physical Review B 82, 075208, 2010). So these values are this method's, and aren't known to be a real contact's.", "properties": {}}, "notes": ["with one cell, the barrier is that of the arrangement found, and another search could give a different one", "every interface is clean and at 0 K; the search lets the outer 3 to 4 Å of each crystal mix, which for a reactive metal can take up most or all of the contact, as that may be only 11 Å thick", "the search is short and can miss the lowest arrangement, and the barriers have no image lowering or band bending", "the k-mesh is shifted to leave out the zone's centre, so states at a band's very edge aren't sampled; a negative barrier means that the Fermi level lies in the band, and its size is rough", "VASP supplied the band edges' small steps from the k-mesh to the true extrema, and the spin–orbit shift", "in choosing the cells, any more or less N than a stoichiometric face has was priced at whichever end of the semiconductor's range of chemical potentials favours it least"], "electron_barrier_eV": 2.35, "hole_barrier_eV": 3.26, "hse06_band_gap_eV": 5.61, "interface_energy_J_per_m2": 1.48, "interface_energy_with_no_reservoir_J_per_m2": 1.48, "values_are": "means over the cells", "cells_without_a_result": 0, "barrier_standard_error_eV": 0.27, "barrier_standard_error_is": "from the 0.27 eV by which such a contact's cells usually scatter", "chemical_potentials_against_the_elements_eV": {"Al": -1.63, "N": -1.63, "Sc": -0.91, "Ge": -0.91}, "cells": [{"contact_face": "(001)", "contact_strains_percent": [3.2, -1.4], "area_angstrom2": 61.8, "formula": "Al72Ge24N72Sc24", "electron_barrier_eV": 2.35, "hole_barrier_eV": 3.26, "interface_energy_J_per_m2": 1.48, "k_mesh": [4, 4, 1], "largest_force_eV_per_angstrom": 0.094, "relaxation_settled": true, "thickest_mixed_layer_angstrom": 0.0, "contact_atoms": 48, "contact_atoms_over_3.6_angstrom_from_the_semiconductors": 36, "structure_from_the_learned_potential": {"lattice_angstrom": [[6.212, 4.974, 0.0], [-6.212, 4.974, 0.0], [2.571, 0.696, 39.995]], "species": ["Sc", "Sc", "Sc", "Ge", "Ge", "Ge", "Ge", "Ge", "Ge", "Sc", "Sc", "Sc", "N", "N", "N", "N", "Al", "Al", "Al", "Al", "Al", "Al", "Al", "N", "N", "N", "N", "Al", "N", "N", "N", "Al", "Al", "Al", "Al", "N", "N", "N", "N", "Al", "N", "Al", "Al", "Al", "Al", "N", "Al", "N", "Al", "N", "Al", "N", "Al", "N", "Al", "N", "Al", "N", "Al", "N", "Al", "N", "Al", "N", "Al", "N", "Al", "N", "Al", "N", "Al", "N", "Al", "N", "Al", "N", "Al", "N", "Al", "N", "Al", "N", "Al", "N", "Al", "N", "Al", "N", "Al", "N", "Al", "N", "Al", "N", "Al", "N", "Al", "N", "Al", "N", "Al", "N", "Al", "N", "Al", "N", "Al", "N", "Al", "N", "Al", "N", "Al", "N", "Al", "N", "Al", "N", "Al", "N", "Al", "N", "Al", "N", "Al", "Al", "N", "N", "Al", "Al", "N", "N", "Al", "N", "Al", "Al", "Al", "N", "N", "N", "Al", "N", "N", "N", "Al", "Al", "N", "Al", "Al", "Al", "Al", "Al", "N", "N", "N", "N", "Sc", "Sc", "Sc", "Ge", "Ge", "Ge", "Ge", "Ge", "Ge", "Sc", "Sc", "Sc", "Sc", "Sc", "Sc", "Ge", "Ge", "Ge", "Ge", "Ge", "Ge", "Sc", "Sc", "Sc", "Sc", "Sc", "Sc", "Ge", "Ge", "Ge", "Ge", "Ge", "Ge", "Sc", "Sc", "Sc"], "cartesian_positions_angstrom": [[1.555, 4.972, -15.362], [5.704, 4.97, -15.323], [-2.595, 4.971, -15.32], [1.556, 2.224, -15.276], [-0.477, 7.225, -15.259], [-2.624, 2.253, -15.258], [-0.53, 5.473, -13.567], [3.636, 5.471, -13.568], [-4.66, 5.514, -13.418], [-0.454, 2.688, -13.301], [-2.646, 7.661, -13.299], [1.556, 7.621, -12.99], [-0.04, 3.086, -11.257], [0.082, 8.05, -11.259], [-3.192, 3.077, -11.261], [3.144, 3.087, -11.257], [0.042, 9.924, -11.192], [-3.152, 4.951, -11.191], [-0.02, 4.975, -11.168], [3.124, 4.976, -11.167], [1.552, 2.5, -10.378], [-1.603, 2.5, -10.354], [-1.505, 7.474, -10.352], [-1.587, 5.568, -10.335], [4.691, 5.569, -10.334], [1.552, 5.572, -10.329], [-4.66, 5.583, -10.271], [1.552, 7.481, -10.217], [1.552, 3.08, -8.567], [-1.539, 8.053, -8.556], [-1.569, 3.079, -8.556], [-1.569, 4.977, -8.505], [4.673, 4.977, -8.505], [1.552, 4.964, -8.497], [-4.66, 4.992, -8.469], [1.552, 8.064, -8.473], [-0.006, 5.566, -7.637], [3.109, 5.566, -7.637], [-3.103, 5.578, -7.615], [-0.003, 2.502, -7.639], [-0.006, 0.605, -7.615], [-3.105, 7.475, -7.638], [-0.011, 7.466, -7.602], [3.116, 7.466, -7.602], [-0.001, 4.983, -5.82], [-0.0, 3.087, -5.848], [-3.104, 4.988, -5.813], [-3.102, 3.088, -5.831], [3.107, 4.983, -5.82], [3.106, 3.087, -5.848], [-0.002, 0.015, -5.813], [-0.004, 8.062, -5.831], [-1.553, 2.501, -4.931], [4.659, 5.576, -4.931], [1.553, 7.475, -4.931], [1.553, 5.576, -4.931], [1.553, 2.501, -4.931], [-4.659, 5.576, -4.931], [-1.553, 7.475, -4.931], [-1.553, 5.576, -4.931], [1.553, 4.988, -3.138], [1.553, 3.089, -3.138], [-1.553, 4.988, -3.138], [-1.553, 3.089, -3.138], [4.659, 4.988, -3.138], [-1.553, 8.062, -3.138], [-4.659, 4.988, -3.138], [1.553, 8.062, -3.138], [0.0, 2.501, -2.242], [0.0, 0.602, -2.242], [-3.106, 2.501, -2.242], [3.106, 5.576, -2.242], [3.106, 2.501, -2.242], [-3.106, 5.576, -2.242], [0.0, 7.475, -2.242], [0.0, 5.576, -2.242], [3.106, 4.988, -0.448], [3.106, 3.089, -0.448], [0.0, 4.988, -0.448], [0.0, 3.089, -0.448], [0.0, 0.014, -0.448], [0.0, 8.062, -0.448], [-3.106, 4.988, -0.448], [-3.106, 3.089, -0.448], [1.553, 2.501, 0.448], [-4.659, 5.576, 0.448], [-1.553, 2.501, 0.448], [4.659, 5.576, 0.448], [-1.553, 7.475, 0.448], [-1.553, 5.576, 0.448], [1.553, 7.475, 0.448], [1.553, 5.576, 0.448], [4.659, 4.988, 2.242], [-1.553, 8.062, 2.242], [1.553, 4.988, 2.242], [1.553, 3.089, 2.242], [-4.659, 4.988, 2.242], [1.553, 8.062, 2.242], [-1.553, 4.988, 2.242], [-1.553, 3.089, 2.242], [3.106, 2.501, 3.138], [-3.106, 5.576, 3.138], [0.0, 2.501, 3.138], [0.0, 0.602, 3.138], [0.0, 7.475, 3.138], [0.0, 5.576, 3.138], [-3.106, 2.501, 3.138], [3.106, 5.576, 3.138], [0.0, 0.014, 4.931], [0.0, 8.062, 4.931], [3.106, 4.988, 4.931], [3.106, 3.089, 4.931], [-3.106, 4.988, 4.931], [-3.106, 3.089, 4.931], [0.0, 4.988, 4.931], [0.0, 3.089, 4.931], [-1.553, 7.478, 5.821], [-1.557, 5.58, 5.83], [1.556, 2.495, 5.81], [-4.66, 5.57, 5.85], [1.553, 7.478, 5.821], [1.556, 5.58, 5.83], [-1.556, 2.495, 5.81], [4.659, 5.571, 5.85], [-1.56, 4.989, 7.604], [1.561, 4.989, 7.604], [1.556, 3.085, 7.609], [-1.554, 3.085, 7.61], [-4.654, 4.983, 7.643], [4.656, 4.983, 7.643], [1.559, 8.062, 7.635], [-1.556, 8.062, 7.635], [0.002, 2.465, 8.448], [0.001, 5.593, 8.48], [-3.112, 7.469, 8.498], [3.115, 7.469, 8.498], [0.001, 7.491, 8.509], [3.096, 5.572, 8.558], [-3.095, 5.572, 8.559], [0.001, 0.578, 8.576], [0.003, 4.964, 10.216], [0.004, 3.078, 10.225], [3.08, 3.095, 10.32], [-3.076, 3.096, 10.321], [3.056, 4.993, 10.36], [-3.053, 4.993, 10.361], [0.002, 8.081, 10.356], [0.002, 9.976, 10.408], [-1.506, 2.511, 11.148], [1.512, 2.51, 11.149], [-1.579, 7.427, 11.159], [1.582, 7.427, 11.161], [-1.455, 5.538, 11.247], [1.459, 5.538, 11.248], [4.607, 5.606, 11.273], [-4.605, 5.606, 11.274], [-0.005, 5.626, 13.009], [4.169, 5.619, 13.353], [-4.185, 5.617, 13.356], [-0.004, 2.819, 13.44], [-2.094, 7.845, 13.574], [2.091, 7.845, 13.577], [-0.012, 1.121, 15.282], [-2.041, 6.082, 15.278], [2.021, 6.082, 15.279], [2.047, 3.353, 15.343], [-2.06, 3.352, 15.349], [-0.006, 8.316, 15.377], [-0.011, 5.635, 17.246], [4.129, 5.64, 17.223], [-4.15, 5.64, 17.222], [-0.007, 2.912, 17.219], [-2.085, 7.867, 17.212], [2.067, 7.867, 17.215], [-0.012, 1.118, 19.064], [-2.087, 6.09, 19.075], [2.062, 6.088, 19.076], [-0.011, 8.336, 19.07], [-2.077, 3.358, 19.072], [2.063, 3.359, 19.072], [-0.014, 5.648, 20.942], [4.131, 5.645, 20.944], [-4.156, 5.648, 20.941], [-0.007, 2.919, 20.938], [-2.082, 7.891, 20.948], [2.057, 7.894, 20.938], [-0.009, 1.145, 22.8], [-2.085, 6.101, 22.796], [2.052, 6.12, 22.8], [-0.008, 8.341, 22.791], [-2.081, 3.378, 22.77], [2.056, 3.369, 22.791]]}, "structure_relaxed_in_r2scan": {"lattice_angstrom": [[6.212, 4.974, 0.0], [-6.212, 4.974, 0.0], [2.574, 0.749, 39.951]], "species": ["Sc", "Sc", "Sc", "Ge", "Ge", "Ge", "Ge", "Ge", "Ge", "Sc", "Sc", "Sc", "N", "N", "N", "N", "Al", "Al", "Al", "Al", "Al", "Al", "Al", "N", "N", "N", "N", "Al", "N", "N", "N", "Al", "Al", "Al", "Al", "N", "N", "N", "N", "Al", "N", "Al", "Al", "Al", "Al", "N", "Al", "N", "Al", "N", "Al", "N", "Al", "N", "Al", "N", "Al", "N", "Al", "N", "Al", "N", "Al", "N", "Al", "N", "Al", "N", "Al", "N", "Al", "N", "Al", "N", "Al", "N", "Al", "N", "Al", "N", "Al", "N", "Al", "N", "Al", "N", "Al", "N", "Al", "N", "Al", "N", "Al", "N", "Al", "N", "Al", "N", "Al", "N", "Al", "N", "Al", "N", "Al", "N", "Al", "N", "Al", "N", "Al", "N", "Al", "N", "Al", "N", "Al", "N", "Al", "N", "Al", "N", "Al", "N", "Al", "Al", "N", "N", "Al", "Al", "N", "N", "Al", "N", "Al", "Al", "Al", "N", "N", "N", "Al", "N", "N", "N", "Al", "Al", "N", "Al", "Al", "Al", "Al", "Al", "N", "N", "N", "N", "Sc", "Sc", "Sc", "Ge", "Ge", "Ge", "Ge", "Ge", "Ge", "Sc", "Sc", "Sc", "Sc", "Sc", "Sc", "Ge", "Ge", "Ge", "Ge", "Ge", "Ge", "Sc", "Sc", "Sc", "Sc", "Sc", "Sc", "Ge", "Ge", "Ge", "Ge", "Ge", "Ge", "Sc", "Sc", "Sc"], "cartesian_positions_angstrom": [[1.562, 4.959, -15.349], [5.713, 4.951, -15.334], [-2.6, 4.951, -15.335], [1.558, 2.236, -15.258], [-0.473, 7.243, -15.24], [-2.623, 2.265, -15.239], [-0.54, 5.454, -13.558], [3.659, 5.461, -13.552], [-4.655, 5.484, -13.392], [-0.437, 2.674, -13.297], [-2.66, 7.652, -13.299], [1.56, 7.654, -13.0], [-0.04, 3.092, -11.247], [0.084, 8.075, -11.239], [-3.192, 3.102, -11.236], [3.146, 3.092, -11.247], [0.056, 9.942, -11.189], [-3.164, 4.968, -11.187], [-0.03, 4.98, -11.187], [3.135, 4.98, -11.185], [1.553, 2.507, -10.387], [-1.605, 2.511, -10.365], [-1.501, 7.485, -10.365], [-1.587, 5.581, -10.322], [4.692, 5.58, -10.321], [1.552, 5.578, -10.336], [-4.66, 5.6, -10.24], [1.552, 7.488, -10.226], [1.553, 3.089, -8.556], [-1.54, 8.06, -8.545], [-1.566, 3.086, -8.545], [-1.569, 4.984, -8.52], [4.674, 4.984, -8.519], [1.553, 4.973, -8.521], [-4.659, 4.998, -8.474], [1.552, 8.068, -8.463], [-0.003, 5.57, -7.635], [3.109, 5.57, -7.635], [-3.1, 5.582, -7.607], [-0.001, 2.506, -7.646], [-0.006, 0.608, -7.606], [-3.105, 7.48, -7.646], [-0.011, 7.47, -7.609], [3.117, 7.47, -7.609], [-0.001, 4.985, -5.83], [-0.0, 3.089, -5.841], [-3.104, 4.99, -5.82], [-3.103, 3.089, -5.823], [3.107, 4.985, -5.83], [3.106, 3.088, -5.841], [-0.002, 0.016, -5.82], [-0.003, 8.063, -5.823], [-1.553, 2.501, -4.931], [4.659, 5.576, -4.931], [1.553, 7.475, -4.931], [1.553, 5.576, -4.931], [1.553, 2.501, -4.931], [-4.659, 5.576, -4.931], [-1.553, 7.475, -4.931], [-1.553, 5.576, -4.931], [1.553, 4.988, -3.138], [1.553, 3.089, -3.138], [-1.553, 4.988, -3.138], [-1.553, 3.089, -3.138], [4.659, 4.988, -3.138], [-1.553, 8.062, -3.138], [-4.659, 4.988, -3.138], [1.553, 8.062, -3.138], [0.0, 2.501, -2.242], [0.0, 0.602, -2.242], [-3.106, 2.501, -2.242], [3.106, 5.576, -2.242], [3.106, 2.501, -2.242], [-3.106, 5.576, -2.242], [0.0, 7.475, -2.242], [0.0, 5.576, -2.242], [3.106, 4.988, -0.448], [3.106, 3.089, -0.448], [0.0, 4.988, -0.448], [0.0, 3.089, -0.448], [0.0, 0.014, -0.448], [0.0, 8.062, -0.448], [-3.106, 4.988, -0.448], [-3.106, 3.089, -0.448], [1.553, 2.501, 0.448], [-4.659, 5.576, 0.448], [-1.553, 2.501, 0.448], [4.659, 5.576, 0.448], [-1.553, 7.475, 0.448], [-1.553, 5.576, 0.448], [1.553, 7.475, 0.448], [1.553, 5.576, 0.448], [4.659, 4.988, 2.242], [-1.553, 8.062, 2.242], [1.553, 4.988, 2.242], [1.553, 3.089, 2.242], [-4.659, 4.988, 2.242], [1.553, 8.062, 2.242], [-1.553, 4.988, 2.242], [-1.553, 3.089, 2.242], [3.106, 2.501, 3.138], [-3.106, 5.576, 3.138], [0.0, 2.501, 3.138], [0.0, 0.602, 3.138], [0.0, 7.475, 3.138], [0.0, 5.576, 3.138], [-3.106, 2.501, 3.138], [3.106, 5.576, 3.138], [0.0, 0.014, 4.931], [0.0, 8.062, 4.931], [3.106, 4.988, 4.931], [3.106, 3.089, 4.931], [-3.106, 4.988, 4.931], [-3.106, 3.089, 4.931], [0.0, 4.988, 4.931], [0.0, 3.089, 4.931], [-1.553, 7.478, 5.832], [-1.557, 5.58, 5.823], [1.556, 2.495, 5.818], [-4.66, 5.57, 5.843], [1.553, 7.478, 5.832], [1.557, 5.58, 5.823], [-1.556, 2.495, 5.818], [4.66, 5.57, 5.844], [-1.561, 4.99, 7.61], [1.561, 4.99, 7.61], [1.555, 3.086, 7.604], [-1.556, 3.086, 7.604], [-4.656, 4.984, 7.651], [4.656, 4.984, 7.651], [1.557, 8.062, 7.635], [-1.558, 8.062, 7.635], [-0.0, 2.466, 8.461], [0.0, 5.595, 8.469], [-3.117, 7.471, 8.513], [3.117, 7.471, 8.514], [-0.0, 7.493, 8.53], [3.096, 5.574, 8.546], [-3.097, 5.573, 8.547], [-0.0, 0.578, 8.566], [0.001, 4.96, 10.216], [0.0, 3.079, 10.215], [3.073, 3.099, 10.312], [-3.074, 3.099, 10.314], [3.055, 4.994, 10.369], [-3.056, 4.994, 10.369], [-0.0, 8.083, 10.362], [-0.001, 9.982, 10.424], [-1.501, 2.515, 11.168], [1.502, 2.517, 11.169], [-1.591, 7.422, 11.168], [1.589, 7.423, 11.17], [-1.456, 5.543, 11.218], [1.457, 5.543, 11.221], [4.602, 5.61, 11.266], [-4.603, 5.611, 11.266], [-0.008, 5.63, 13.002], [4.197, 5.626, 13.354], [-4.209, 5.629, 13.355], [-0.005, 2.858, 13.408], [-2.11, 7.857, 13.549], [2.091, 7.862, 13.556], [-0.007, 1.118, 15.269], [-2.035, 6.07, 15.249], [2.022, 6.067, 15.253], [2.048, 3.371, 15.355], [-2.06, 3.371, 15.353], [-0.012, 8.33, 15.364], [-0.01, 5.645, 17.225], [4.131, 5.645, 17.209], [-4.146, 5.646, 17.215], [-0.006, 2.919, 17.204], [-2.086, 7.863, 17.196], [2.067, 7.858, 17.191], [-0.008, 1.136, 19.063], [-2.079, 6.105, 19.07], [2.063, 6.107, 19.079], [-0.012, 8.336, 19.038], [-2.076, 3.355, 19.02], [2.062, 3.36, 19.036], [-0.011, 5.703, 20.947], [4.135, 5.696, 20.932], [-4.149, 5.698, 20.929], [-0.008, 2.95, 20.895], [-2.08, 7.919, 20.904], [2.061, 7.921, 20.888], [-0.001, 1.209, 22.772], [-2.081, 6.147, 22.765], [2.057, 6.187, 22.777], [-0.008, 8.392, 22.757], [-2.079, 3.42, 22.742], [2.061, 3.417, 22.753]]}}], "run_times": ["structure search with the learned potential PET-MAD, 2 runs (192 atoms): 885 to 956 s each on 16 vCPUs (AMD EPYC).", "r²SCAN relaxation in our DFT code (192 atoms): 238 s on 16 vCPUs (AMD EPYC).", "r²SCAN single point in our DFT code (192 atoms): 442 s on 16 vCPUs (AMD EPYC)."]}